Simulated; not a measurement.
{"material": "amorphous Al₇₂Si₂₂Ba₆ oxide", "family": "silicate glasses and oxynitrides", "design": {"base": "Al", "second": "Si", "second_percent": 22, "third": "Ba", "third_percent": 6, "fourth": null, "fourth_percent": 0, "nitrogen": 0}, "nominal_atomic_percent": {"Al": 27.91, "Ba": 2.33, "O": 61.24, "Si": 8.53}, "method": "One cell of this glass, which learned potentials quenched from the melt and DFT then relaxed. One cell's values scatter about the glass's. Springs kept the hot anions from pairing. So fast a quench leaves more disorder than a real glass has, and the composition may really crystallise or unmix. VASP then calculated the cells in r²SCAN+rVV10 at one k-point, without spin. A cell counts as relaxed if no force is over 0.15 eV/Å. A learned potential proposes how the ions follow a strain or a field, and directions in which it slides are pinned. That can leave one cell's modulus a fifth too high. The moduli are Voigt's averages, an upper bound. Neighbours are counted within 1.32 times the cation's usual distance to its three nearest anions, and their means are over the cations. The mean bond length averages each kind of bond's median. The formation energy is from the elements' crystals and molecules, whose runs had their own cutoff and k-meshes, with no correction. The electrons' responses are plain r²SCAN's. The spectrum is of independent electrons on a finer mesh, with the empty bands raised by HSE06's shift. Tauc's line is fitted where α is 30,000 to 200,000 per cm, and no gap is given where it ends well below the cells' lowest transitions. The index is at 633 nm, from ε∞ in a finite field, with that spectrum's dispersion.", "check_against_measurements": {"summary": "Against measurements on dense films and bulk glasses of oxides and oxynitrides, this method's mean error, and its root-mean-square error in a change, were: density 1% low and 5% (45 cases); Young's modulus 18% low and 21% (29 cases); index 1% high and 3% (34 cases); dielectric constant κ 3% low and 37% (76 cases); Tauc gap 13% low and 23% (31 cases, and 1 with no value). Over amorphous materials of all sorts, they were 1% high and 2% for 50 bond lengths, and 1% high and 13% for 53 coordination numbers. No formation energy or thermal conductivity was compared.", "properties": {"density": {"bar": "met", "least_change_taken_as_resolved": "12%"}, "Young's modulus": {"bar": "missed, with an error in a change of 21% (23% among films), against a bar of 11% and 64% for predicting no change", "least_change_taken_as_resolved": "26%"}, "refractive index": {"bar": "missed, with an error in a change of 4.1% among films, against a bar of 3.5% and 19% for predicting no change", "least_change_taken_as_resolved": "7%"}, "dielectric constant κ": {"bar": "missed, with an error in a change of 37% (45% among films), against a bar of 15% and 90% for predicting no change", "least_change_taken_as_resolved": "57%"}, "Tauc gap": {"bar": "missed, with an error in a change of 23%, against a bar of 9% and 39% for predicting no change", "least_change_taken_as_resolved": "26%"}, "mean bond length": {"bar": "missed, with an error in a change of 2.7% among films, against a bar of 2% and 22% for predicting no change", "least_change_taken_as_resolved": "4%"}, "mean coordination number": {"bar": "missed, with an error in a change of 13% (15% among films), against a bar of 10% and 69% for predicting no change", "least_change_taken_as_resolved": "17%"}}}, "atoms_in_the_cell": {"Al": 28, "Ba": 3, "O": 61, "Si": 8}, "density_g_per_cm3": 3.176, "youngs_modulus_gpa": 113.575, "mean_coordination": 4.538, "mean_bond_length_angstrom": 1.91, "formation_energy_ev_per_atom": -3.177, "static_dielectric_constant": 7.549, "refractive_index": 1.635, "tauc_gap_ev": 5.662, "bulk_modulus_gpa": 73.988, "shear_modulus_gpa": 45.643, "electronic_dielectric_constant": 2.634, "hse06_gap_between_levels_at_gamma_ev": 5.395, "failures": [], "structure_from_the_learned_potential": {"cubic_cell_side_angstrom": 10.764, "positions_angstrom": {"Al": [[3.98, 8.957, 8.668], [0.297, 9.604, 1.917], [4.652, 0.867, 2.403], [0.64, 6.207, 10.514], [1.844, 0.718, 3.637], [1.94, 10.019, 6.523], [2.784, 8.09, 0.625], [8.684, 5.805, 6.412], [0.145, 8.913, 4.92], [9.14, 3.615, 4.679], [5.311, 9.437, 1.032], [4.369, 0.418, 7.021], [9.816, 8.383, 10.025], [7.722, 6.472, 3.683], [0.862, 7.076, 7.485], [1.513, 1.374, 8.254], [9.469, 2.835, 7.517], [0.963, 3.503, 2.992], [4.022, 0.969, 10.023], [7.44, 1.858, 2.643], [1.377, 3.016, 5.888], [8.272, 9.497, 3.009], [7.814, 8.794, 6.17], [1.769, 6.829, 2.8], [1.347, 1.625, 0.643], [7.669, 4.889, 9.127], [8.208, 6.737, 0.809], [0.086, 5.746, 4.743]], "Ba": [[8.296, 0.774, 10.344], [5.298, 3.11, 4.916], [4.72, 5.18, 0.891]], "O": [[1.724, 8.551, 2.023], [7.808, 2.589, 4.178], [1.382, 10.253, 4.809], [0.598, 7.361, 4.149], [7.974, 6.068, 7.944], [4.597, 2.605, 9.883], [4.365, 4.539, 8.074], [9.227, 3.718, 9.067], [4.607, 10.702, 8.764], [8.017, 7.875, 10.065], [5.725, 2.182, 2.478], [0.541, 2.65, 7.466], [10.76, 2.109, 10.338], [2.737, 8.845, 9.857], [8.607, 3.854, 6.408], [2.404, 6.263, 7.47], [3.497, 1.051, 3.585], [2.259, 1.2, 9.88], [4.47, 5.865, 5.781], [9.454, 9.594, 6.13], [9.968, 6.964, 0.522], [5.432, 10.024, 2.818], [7.906, 0.232, 2.219], [10.006, 9.453, 3.386], [7.204, 5.517, 10.686], [2.797, 3.973, 6.067], [10.054, 4.426, 0.664], [9.008, 5.428, 4.497], [4.975, 8.24, 4.716], [10.434, 6.25, 6.472], [6.709, 3.513, 8.715], [9.432, 9.624, 8.811], [8.239, 5.427, 2.189], [9.043, 1.13, 7.568], [4.466, 7.952, 1.103], [1.004, 8.508, 6.495], [10.115, 9.635, 0.497], [6.434, 9.675, 10.472], [4.31, 0.206, 0.811], [0.079, 4.007, 5.261], [9.915, 3.39, 2.957], [1.325, 2.255, 4.265], [7.263, 9.565, 4.583], [3.435, 6.517, 3.368], [2.642, 1.071, 6.877], [7.855, 7.209, 5.452], [5.309, 7.844, 9.022], [1.083, 5.221, 3.254], [2.058, 6.438, 0.823], [1.106, 0.447, 1.991], [3.512, 9.438, 7.026], [5.073, 2.077, 7.267], [1.836, 2.993, 1.571], [5.995, 5.962, 3.687], [7.124, 9.125, 7.736], [0.634, 10.732, 7.647], [8.032, 2.846, 1.286], [0.336, 7.368, 9.15], [5.207, 0.076, 5.464], [0.931, 4.683, 9.633], [7.825, 7.849, 2.388]], "Si": [[4.681, 6.675, 4.371], [6.747, 8.554, 9.236], [5.609, 9.686, 4.436], [8.967, 4.039, 1.783], [10.532, 3.692, 10.068], [9.792, 10.448, 7.522], [5.182, 3.162, 8.462], [3.444, 5.215, 6.897]]}}, "structure_relaxed_by_dft": {"cubic_cell_side_angstrom": 10.739, "positions_angstrom": {"Al": [[3.969, 8.915, 8.633], [0.291, 9.578, 1.913], [4.635, 0.867, 2.395], [0.631, 6.191, 10.505], [1.837, 0.718, 3.634], [1.934, 9.992, 6.502], [2.782, 8.067, 0.631], [8.654, 5.796, 6.387], [0.135, 8.889, 4.909], [9.11, 3.603, 4.661], [5.313, 9.4, 1.042], [4.365, 0.415, 7.007], [9.798, 8.379, 10.008], [7.703, 6.455, 3.666], [0.859, 7.06, 7.476], [1.502, 1.366, 8.236], [9.437, 2.839, 7.481], [0.968, 3.488, 2.977], [4.005, 0.943, 10.001], [7.419, 1.859, 2.617], [1.378, 3.013, 5.881], [8.246, 9.482, 2.988], [7.786, 8.776, 6.143], [1.764, 6.809, 2.802], [1.332, 1.603, 0.633], [7.658, 4.883, 9.107], [8.192, 6.74, 0.813], [0.084, 5.724, 4.733]], "Ba": [[8.244, 0.793, 10.291], [5.284, 3.101, 4.906], [4.729, 5.162, 0.832]], "O": [[1.72, 8.533, 2.025], [7.789, 2.574, 4.157], [1.365, 10.232, 4.797], [0.583, 7.34, 4.14], [7.929, 6.058, 7.912], [4.576, 2.582, 9.877], [4.366, 4.539, 8.092], [9.211, 3.725, 9.029], [4.602, 10.66, 8.743], [8.012, 7.853, 10.037], [5.706, 2.185, 2.456], [0.532, 2.641, 7.451], [10.729, 2.098, 10.296], [2.733, 8.817, 9.833], [8.555, 3.858, 6.386], [2.42, 6.28, 7.48], [3.493, 1.037, 3.591], [2.247, 1.174, 9.854], [4.485, 5.856, 5.795], [9.428, 9.565, 6.107], [9.955, 6.972, 0.551], [5.424, 10.002, 2.811], [7.885, 0.237, 2.189], [9.972, 9.425, 3.374], [7.199, 5.515, 10.664], [2.791, 3.977, 6.082], [10.046, 4.427, 0.644], [8.989, 5.415, 4.48], [4.982, 8.222, 4.719], [10.409, 6.225, 6.466], [6.705, 3.49, 8.736], [9.396, 9.61, 8.791], [8.23, 5.425, 2.183], [9.015, 1.136, 7.527], [4.462, 7.919, 1.107], [0.996, 8.484, 6.48], [10.089, 9.638, 0.492], [6.421, 9.634, 10.446], [4.305, 0.189, 0.811], [0.064, 3.986, 5.263], [9.899, 3.383, 2.943], [1.327, 2.257, 4.258], [7.257, 9.554, 4.563], [3.419, 6.508, 3.393], [2.635, 1.067, 6.862], [7.839, 7.195, 5.423], [5.296, 7.801, 8.984], [1.095, 5.197, 3.257], [2.052, 6.419, 0.835], [1.098, 0.445, 1.996], [3.507, 9.411, 6.994], [5.065, 2.074, 7.263], [1.828, 2.973, 1.554], [5.982, 5.931, 3.686], [7.097, 9.108, 7.705], [0.629, 10.701, 7.626], [8.02, 2.847, 1.266], [0.32, 7.351, 9.135], [5.208, 0.089, 5.457], [0.94, 4.685, 9.588], [7.79, 7.838, 2.379]], "Si": [[4.678, 6.657, 4.375], [6.733, 8.52, 9.205], [5.603, 9.671, 4.427], [8.956, 4.041, 1.767], [10.52, 3.685, 10.022], [9.76, 10.423, 7.496], [5.174, 3.15, 8.465], [3.45, 5.217, 6.909]]}}, "run_times": ["melt and quench on the learned potential PET-MAD-S 1.6 (with VASP's single points, to correct its pressure), 6 runs (98 to 101 atoms): 3,388 to 5,693 s each on 4 vCPUs (AMD EPYC, Intel Xeon).", "r²SCAN+rVV10 relaxation in VASP, 6 runs (98 to 101 atoms): 222 to 682 s each on 16 vCPUs (AMD EPYC, Intel Xeon).", "r²SCAN response to a field in VASP, 4 runs (98 to 101 atoms): 839 to 1,186 s each on 16 vCPUs (AMD EPYC).", "r²SCAN+rVV10 force constants in VASP, 4 runs (98 to 101 atoms): 568 to 653 s each on 16 vCPUs (AMD EPYC).", "r²SCAN+rVV10 elastic constants in VASP, 6 runs (98 to 101 atoms): 532 to 971 s each on 16 vCPUs (AMD EPYC, Intel Xeon).", "HSE06 levels in VASP, 4 runs (98 to 101 atoms): 102 to 196 s each on 16 vCPUs (AMD EPYC, Intel Xeon).", "r²SCAN optical spectrum in VASP, 4 runs (98 to 101 atoms): 385 to 841 s each on 16 vCPUs (AMD EPYC)."]}